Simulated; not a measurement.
{"formula": "KAlSi3O8", "space_group": "P-1", "property": "spin–orbit splittings at the band edges", "method": {"name": "r²SCAN with spin–orbit coupling", "program": "dft", "known_error": "In our tests on 11 semiconductors with no atom heavier than tellurium, r²SCAN's split-off energies were typically 5% under the measured ones (in Carrier and Wei, arXiv:cond-mat/0403409), while its gaps are usually too narrow, and its spin splittings have had only one test against measurement (Sakano et al., arXiv:1205.3005)."}, "notes": ["The bands, and so the gap, were made self-consistent with spin–orbit coupling, with no atom moved.", "The crystal has an inversion, which with time reversal keeps every level twofold, so no band's spins are split.", "Coordinates of k are in the reciprocal axes of the conventional cell.", "The remaining notes are on the crystal's structure and ground state.", "A crystal with this formula and space group has been made, but this one began from another, predicted structure, and needn't have the same arrangement of atoms.", "The gap in r²SCAN is typically 20 to 30% too narrow, by our tests."], "structure": {"cell": {"a": 7.15, "b": 7.839, "c": 7.89, "alpha": 113.66, "beta": 103.85, "gamma": 103.84}, "sites": [["K", "2i", 0.1331, 0.2834, 0.2888], ["Al", "2i", 0.3446, 0.8277, 0.5911], ["Si", "2i", 0.221, 0.819, 0.1932], ["Si", "2i", 0.2251, 0.1998, 0.8331], ["Si", "2i", 0.3422, 0.59, 0.8271], ["O", "2i", 0.0098, 0.1696, 0.8729], ["O", "2i", 0.2202, 0.9846, 0.694], ["O", "2i", 0.2317, 0.6825, 0.9787], ["O", "2i", 0.2448, 0.7152, 0.3311], ["O", "2i", 0.2591, 0.3469, 0.736], ["O", "2i", 0.282, 0.6276, 0.6406], ["O", "2i", 0.3865, 0.0456, 0.3013], ["O", "2i", 0.4063, 0.3132, 0.0561]], "relaxed_in": "r²SCAN", "starting_structure": "a calculated one from the Alexandria database"}, "values": {"r²SCAN_gap_without_the_coupling_eV": 5.73, "r²SCAN_gap_with_the_coupling_eV": 5.73, "valence_top_at": "zone-boundary point k = (0.5, 0, −0.5)", "conduction_bottom_at": "Γ", "valence_spin_splitting_meV": 0, "valence_spin_splitting_coefficient_α_eV_Å": 0, "conduction_spin_splitting_meV": 0, "conduction_spin_splitting_coefficient_α_eV_Å": 0}, "ground_state": {"method": "r²SCAN", "program": "dft", "energy_above_hull_meV_per_atom": 0, "magnetic_order": "none"}, "notes_on_the_results": {"notes": ["Without the coupling, neither edge is a threefold level that lies clear of the other bands, so no split-off energy is given."]}, "run_times": {"this_property": ["r²SCAN+SOC single point with band energies (26 atoms, 36 k-points, with a search for the band edges over many further k-points): 56 s on 16 vCPUs (Intel Xeon)."]}}